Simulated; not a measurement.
{"formula": "InTe3", "space_group": "Cmcm", "property": "orbital make-up of the electronic states", "method": {"name": "r²SCAN+rVV10, with Löwdin's projections of the states", "program": "our DFT code", "known_error": "In our tests on 61 crystals, our DFT code and VASP agreed within 0.05 eV on a centre and 1 point on a share nine times in ten, but another choice of orbitals often changes a share by 10 to 60% of itself, and typically moves a centre by 0.1 eV, or by 0.3 for an early metal's d and 0.7 for a metal's p."}, "notes": ["Our DFT code projects the states on free atoms' orbitals, made orthogonal by Löwdin's method, and our own script averages over energy, so counts and shares are approximate.", "A shell's centre is the mean energy of the middle 80% of its filled states, over all its element's atoms, and its marks are the means around their 10% and 90% points. Its count includes its share of the bonds, so a formally empty shell has one too.", "Energies are from the Fermi level, and states are counted down to −17 eV. A shell may have gaps between its marks, so its centre is a mean and needn't be a level. Weight in a distant band can pull a mark far out, and the centre too.", "Densities of states are of both spins, and are converged to about 5%, except beside narrow peaks and in dips. Those at the Fermi level are averaged over about 0.1 eV, so beside a steep edge they take in its tail.", "The rest of the states lies in shells that aren't named, such as most elements' outer s, or in no orbital, as between the atoms.", "These states are calculated without spin–orbit coupling, which would split In 5p and Te 5p."], "caution": "The crystal's structure or ground state is in some doubt; see the notes after the results.", "values": {"filled_shells": {"In 5s": {"electrons_per_atom": 1.3, "centre_eV": -5.41, "lower_mark_eV": -9.5, "upper_mark_eV": -1.4}, "In 5p": {"electrons_per_atom": 1.7, "centre_eV": null, "lower_mark_eV": null, "upper_mark_eV": -1.3}, "Te 5s": {"electrons_per_atom": 1.8, "centre_eV": -11.43, "lower_mark_eV": -13.1, "upper_mark_eV": -6.8}, "Te 5p": {"electrons_per_atom": 4.1, "centre_eV": -3.12, "lower_mark_eV": -6.2, "upper_mark_eV": -0.8}}, "states_at_the_fermi_level_per_eV_per_atom": 0.35, "mean_states_per_eV_per_atom_in_ranges_from_the_fermi_level": {"−1.5 to 0 eV": 0.5, "−0.3 to 0 eV": 0.39, "0 to 0.3 eV": 0.33, "0 to 1.5 eV": 0.44}, "shares_at_the_fermi_level_percent": {"Te 5p": 78, "In 5s": 8, "In 5p": 6, "Te 5s": 5, "the rest": 3}, "states_at_the_fermi_level_per_eV_per_atom_of_its_element": {"In 5s": 0.11, "In 5p": 0.08, "Te 5s": 0.021, "Te 5p": 0.36}}, "structure": {"cell": {"a": 4.387, "b": 25.62, "c": 4.371}, "sites": [["In", "4c", 0, 0.1896, 0.25], ["Te", "4c", 0, 0.0746, 0.25], ["Te", "4c", 0, 0.3036, 0.25], ["Te", "4c", 0, 0.4332, 0.25]], "relaxed_in": "r²SCAN+rVV10", "starting_structure": "a calculated one from the Alexandria database"}, "ground_state": {"method": "r²SCAN+rVV10", "program": "our DFT code", "energy_above_hull_meV_per_atom": 79, "magnetic_order": "none"}, "notes_on_the_results": {"notes": ["Part of In 5p lies far down, among the s bands, which pull its lower mark down to −12.2 eV, and can pull its centre too, which comes out at −5.10 eV, so neither is given as a value.", "Within 1.5 eV of the Fermi level the density of states, per eV and atom and averaged over about 0.1 eV, is highest (0.70) at −1.10 eV. Within 1.5 eV of the Fermi level it is lowest (0.32) at +0.05 eV.", "The remaining notes are on the crystal's structure and ground state.", "The crystal's relaxation moved far from the starting structure.", "The crystal's relaxation began in space group P2_1/m with 8 atoms in the primitive cell, and ended within 0.03 Å of the higher symmetry of space group Cmcm."]}, "run_times": {"this_property": ["Our DFT code, r²SCAN+rVV10 single point with density of states (8 atoms, 192 k-points, 1,125-point k-mesh for the density of states): 30 s on 16 vCPUs (AMD EPYC)."]}}